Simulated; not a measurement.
{"capacitor": "A film of wurtzite Al₀.₆₇Sc₀.₃₃N (0001), 12 cation planes thick, at the polar bulk's lattice, between Ti-ended TiN(111) electrodes", "model": "It's a periodic stack at 0 K, which starts as one domain with abrupt, coherent interfaces, though the search may move their outermost anions. One slab of the electrode joins the film's top to the next image's bottom, which shorts the capacitor. The cell's area is 27.6 Å², each plane has 3 of the film's cations, and the electrodes are strained onto it. The alloy is one ordered arrangement, with the same composition in every layer, and its rarer cations in zigzag chains of neighbours across the film, so its gap can differ from a random alloy's. Unless a change is named, the film starts stoichiometric, in whole bilayers. Polarisation is counted from the flat, layered form's, so it points to the metal-polar face.", "method": "Plane-wave PAW DFT in VASP 6.6.1 at 520 eV, with 6 irreducible k-points, Gaussian smearing of 0.15 eV and no spin. For each face the learned potential PET-MAD proposed structures, from a basin-hopping search of the registry and the outermost atoms' places, at one orientation of the electrode. Where it found several low ones, they were ranked by three DFT steps each, in a film of 6 cation planes whose middle was held as in the bulk. The whole stack's atoms and its third cell vector were then relaxed in r²SCAN+rVV10, with PET-MAD proposing the steps. Every other method is a single point on that structure. A barrier is the distance from the Fermi level to the film's band edge, extrapolated to its outermost cations along the straight line of the electrostatic potential at its middle's atoms, whose slope is the field. In a polar (001) fluorite that line is fitted with a tail from each face, which falls to 31% a plane, so its field is the one that the middle would have without the faces' distortions. r²SCAN+rVV10's edges are those of a crystal that repeats the film's middle, on a Γ-centred mesh and without spin–orbit coupling. Each other method's edges are those, moved by its difference from r²SCAN+rVV10 in the bulk. r²SCAN+rVV10, PBEsol, LDA and RPBE, whose gaps are too small, are each self-consistent in the whole stack, as is TASK, whose gap is wider. The values with HSE06's edges keep r²SCAN+rVV10's potential and Fermi level in the stack. The polarisation is the Berry phase of the crystal that repeats the middle, and the displacement field adds the electrons' response to the film's field, by PBEsol's optical permittivity. A layer's offset is null where it lacks a fifth or more of the bulk's anions. A contact is a pair within 1.2 times the sum of its covalent radii, and isn't a bond where anions lie between two metals.", "known_errors": "These ideal interfaces miss our marks against measured ones, which are rough, oxidised and full of defects. Our 52 barriers with HSE06's edges are a mean of 0.6 eV (28%) off, counting three that we couldn't calculate as wholly wrong, and their changes between electrodes 0.47 eV (94%), with 71% of signs right. In GaN the Fermi level always came out too near the valence band, by up to 1.2 eV. In our own tests, HSE06 in the whole stack differed from its edges alone by a mean of 0.15 eV, and by up to 0.7 (25%). An electrode twice as thick moved two stacks' barriers by up to 0.07 eV (3%), and Quantum ESPRESSO matched VASP's PBEsol barriers to a mean of 0.01 eV (under 1%). The barriers' changes on switching also miss our mark. Eight are a mean of 0.7 eV (130%) from measured ones, which is worse than guessing no change. SrRuO₃'s screening length on BaTiO₃ is 2.1 and 3.4 times two measured ones. An electrode twice as thick moved two stacks' changes by 0.05 eV (14 and 10%). Faces of nearly the same energy can have very different barriers, and the search can miss a lower one. Between HfO₂, Hf₀.₅Zr₀.₅O₂ and ZrO₂ on one electrode, beyond the usual shift between those films, 30% of the barriers differed by over 0.25 eV (14% of their mean), and the worst by 2.5 eV, which can reverse the change on switching. So such a difference may come from the face that was found, and not from the film or electrode.", "numerical_checks": "The relaxation took 5 DFT points, and left a largest force of 0.019 eV/Å. A single point with spin ended with no moment over 0.05 µB. A finer k-mesh moves PBEsol's barriers by up to 0.016 eV (0.6% of its gap), and the voltage across the film from 0.950 to 0.974 V (by 3%).", "doubts": ["The electrode is strained by up to 5.6%."], "the_film's_bulk": {"lattice": "stress-free", "atoms_in_its_cell": 12, "that_cell's_r²SCAN+rVV10_edges_A": [5.636, 5.657, 4.96], "angles_deg": [90.0, 90.0, 119.9], "gaps_eV": {"r²SCAN+rVV10": 3.28, "PBEsol": 2.8, "LDA": 2.75, "RPBE": 2.94, "TASK": 3.93, "HSE06": 4.2}, "the_polar_phase's_r²SCAN+rVV10_polarisation_across_the_film_uC_per_cm2": 106.3, "its_PBEsol_optical_permittivity": 5.7}, "the_electrodes": {"crystal": "rock-salt TiN", "face": "Ti-ended TiN(111)", "r²SCAN+rVV10_bulk_a_b_c_A": [4.222, 4.222, 4.222], "principal_strains_to_fit_the_film_percent": [-5.1, -5.6], "atomic_planes": 7, "atoms_in_its_first_plane": {"Ti": 4}}, "on_switching": {"about": "The downward state is the upward one inverted. Each polarity has its own lowest interfaces, so these include any change in their bonding or registry, which a real electrode may not follow. The effective screening length is ε₀ times the barrier's change over the displacement field's, and is negative where that bonding outweighs the imperfect screening.", "either_electrode": {"electron_barrier_with_the_polarisation_pointing_away_less_towards_it_eV": {"r²SCAN+rVV10": -1.07, "PBEsol": -0.95, "LDA": -0.93, "RPBE": -0.99, "TASK": -1.17, "the_methods_agree_in_sign": "yes", "PBEsol_on_a_finer_k-mesh": -0.97}, "r²SCAN+rVV10_effective_screening_length_A": -0.042}}, "polarised_upwards": {"outcome": "It stays polar, with 104% of the bulk's polarisation across its middle.", "between_the_outermost_cation_planes_A": 27.39, "barriers_at_the_bottom_and_top_eV": {"HSE06's edges on r²SCAN+rVV10's line-up": {"for_electrons": [1.02, 2.09], "for_holes": [3.26, 2.19]}, "r²SCAN+rVV10": {"for_electrons": [0.68, 1.76], "for_holes": [2.68, 1.61]}, "PBEsol": {"for_electrons": [0.52, 1.47], "for_holes": [2.36, 1.41]}, "LDA": {"for_electrons": [0.49, 1.42], "for_holes": [2.34, 1.41]}, "RPBE": {"for_electrons": [0.6, 1.59], "for_holes": [2.43, 1.44]}, "TASK": {"for_electrons": [0.93, 2.1], "for_holes": [3.08, 1.91]}, "PBEsol_on_a_finer_k-mesh": {"for_electrons": [0.5, 1.48], "for_holes": [2.38, 1.41]}}, "upward_field_in_the_film_MV_per_cm": {"r²SCAN+rVV10": 3.9, "PBEsol": 3.5, "LDA": 3.4, "RPBE": 3.6, "TASK": 4.3}, "r²SCAN+rVV10_in_the_middle": {"upward_polarisation_of_its_structure_at_no_field_uC_per_cm2": 110.5, "upward_displacement_field_uC_per_cm2": 112.5, "strain_across_the_film_percent": 0.5}, "r²SCAN+rVV10_cation_planes_from_the_bottom": {"height_A": [0.0, 2.47, 4.95, 7.45, 9.95, 12.44, 14.93, 17.42, 19.91, 22.41, 24.89, 27.39], "cations'_offset_above_their_layer's_anions_A": [0.62, 0.52, 0.52, 0.53, 0.53, 0.53, 0.53, 0.53, 0.53, 0.53, 0.52, 0.55], "that_offset_in_the_bulk_A": [0.5, 0.5, 0.5, 0.5, 0.5, 0.5, 0.5, 0.5, 0.5, 0.5, 0.5, 0.5], "states_at_the_Fermi_level_per_eV_and_cation": [0.056, 0.0075, 0.00079, 8.5e-05, 1.4e-05, 2.6e-06, 5e-06, 2.6e-05, 0.0002, 0.001, 0.007, 0.024], "cations'_mean_Bader_charge_e": [2.15, 2.23, 2.23, 2.23, 2.23, 2.23, 2.23, 2.23, 2.23, 2.23, 2.22, 1.75]}, "r²SCAN+rVV10_interfaces": {"bottom": {"outermost_cations_to_the_electrode's_first_plane_A": 2.46, "that_plane's_buckling_A": 0.09, "outermost_non-metals'_heights_beyond_those_cations_A": {"N": [0.19, 0.82, 0.85]}, "contacts_from_the_film_to_the_electrode": [{"pair": "N–Ti", "per_nm2": 25.3, "shortest_and_mean_A": [2.22, 2.31]}, {"pair": "Al–Ti", "per_nm2": 14.5, "shortest_and_mean_A": [2.63, 2.86]}, {"pair": "Sc–Ti", "per_nm2": 14.5, "shortest_and_mean_A": [2.69, 3.18]}], "Bader_charge_of_the_electrode's_nearer_half_e_per_nm2": 5.88, "outermost_non-metals'_mean_Bader_charges_e": {"N": -2.18}, "search": "Of 192 structures relaxed on PET-MAD, no other was distinct and low enough to try in DFT."}, "top": {"outermost_cations_to_the_electrode's_first_plane_A": 2.59, "that_plane's_buckling_A": 0.22, "outermost_non-metals'_heights_beyond_those_cations_A": {"N": [-0.58, -0.57, -0.51]}, "contacts_from_the_film_to_the_electrode": [{"pair": "Sc–Ti", "per_nm2": 25.3, "shortest_and_mean_A": [2.77, 3.68]}, {"pair": "Al–Ti", "per_nm2": 21.7, "shortest_and_mean_A": [2.99, 3.01]}], "Bader_charge_of_the_electrode's_nearer_half_e_per_nm2": 0.01, "outermost_non-metals'_mean_Bader_charges_e": {"N": -2.23}, "search": "PET-MAD relaxed 192 structures, and DFT tried 4. In J/m² over the chosen one they had 0.00, 0.58, 0.59, 0.72 in r²SCAN+rVV10, roughly, and 0.00, 0.15, 0.19, 0.21 on PET-MAD."}}, "r²SCAN+rVV10_structure": {"formula": "N48Sc12Al24Ti16", "cell_A": [[5.636, 0.0, 0.0], [-2.818, 4.905, 0.0], [0.192, 0.016, 39.904]], "only_these_atoms_are_printed": "those from 0.7 Å inside the outermost cations' planes to 3.7 Å outside", "atoms_x_y_z_A": "N 4.55 1.63 -3.69; N 3.15 4.11 -3.67; N 0.32 4.07 -3.65; N 1.75 1.62 -3.64; Ti 1.73 4.90 -2.49; Ti 0.32 2.42 -2.48; Ti 3.16 2.51 -2.47; Ti -1.07 4.90 -2.40; N 1.71 3.12 -0.85; N 4.54 1.79 -0.82; N 1.97 0.00 -0.19; Al 2.78 1.66 -0.01; Al -0.04 3.24 0.00; Sc 5.53 0.00 0.01; N 0.10 3.10 26.82; N 2.92 1.81 26.82; N 5.44 0.00 26.89; Sc 1.91 0.00 27.36; Al -0.94 1.65 27.41; Al 1.88 3.26 27.41; Ti 1.97 4.90 29.91; Ti 3.32 2.43 29.96; Ti 0.51 2.48 29.96; Ti 1.94 0.00 30.13"}}, "run_times": ["r²SCAN+rVV10 relaxation of the film's bulk crystal in VASP (12 atoms): 1,844 s on 32 vCPUs (AMD EPYC).", "r²SCAN+rVV10, PBEsol, LDA, RPBE, TASK band edges of the film's bulk crystal in VASP (12 atoms): 82 s on 32 vCPUs (Intel Xeon).", "HSE06 band edges of the film's bulk crystal in VASP (12 atoms): 927 s on 32 vCPUs (AMD EPYC).", "r²SCAN+rVV10 Berry phases and PBEsol optical permittivity of the film's bulk crystal in VASP (12 atoms): 672 s on 32 vCPUs (AMD EPYC).", "r²SCAN+rVV10 relaxation of an electrode's bulk crystal in VASP (8 atoms): 752 s on 16 vCPUs (AMD EPYC).", "search for an interface's structure with the learned potential PET-MAD, 2 runs (52 atoms): 140 to 218 s each on 32 vCPUs (Intel Xeon).", "first relaxation of a capacitor with the learned potential PET-MAD, 5 runs (64 to 100 atoms): 14 to 17 s each on 8 vCPUs (AMD EPYC, Intel Xeon).", "r²SCAN+rVV10 relaxation of a capacitor in VASP, with steps from PET-MAD, 5 runs (64 to 100 atoms): 1,019 to 2,375 s each on 32 vCPUs (AMD EPYC, Intel Xeon).", "r²SCAN+rVV10 single point of a capacitor in VASP, with Bader charges by critic2 (100 atoms): 914 s on 32 vCPUs (Intel Xeon).", "PBEsol, LDA, RPBE single points of a capacitor in VASP (100 atoms): 982 s on 32 vCPUs (AMD EPYC).", "PBEsol single point of a capacitor in VASP (100 atoms): 810 s on 32 vCPUs (AMD EPYC).", "r²SCAN+rVV10 single point of a capacitor with spin in VASP (100 atoms): 2,129 s on 32 vCPUs (Intel Xeon).", "TASK single point of a capacitor in VASP (100 atoms): 798 s on 32 vCPUs (Intel Xeon).", "r²SCAN+rVV10 band edges and Berry phase of a crystal that repeats the film's middle in VASP (12 atoms): 72 s on 32 vCPUs (Intel Xeon)."]}